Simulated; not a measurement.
{"formula": "C6H15BaO13P3", "space_group": "P-1", "property": "Bader charges", "method": {"name": "r²SCAN+rVV10, with Bader's analysis of the density", "program": "our DFT code", "known_error": "In our tests on over 100 crystals, our DFT code's and VASP's mean charges of an element differed by 0.01 e in the median, and by about 0.3 e at most, in perchlorates, where our DFT code's match a calculation with all the electrons."}, "notes": ["Sites are numbered by element in the order of the structure's list, and are given only where an element's atoms differ by 0.05 e or more.", "A Bader charge is not an oxidation state: in a salt it's usually smaller, and in an alloy it also counts how the atoms share the space.", "Our own script averages the atoms' charges, and gives any maximum of the density on a bond between two like atoms of a non-metal or metalloid to those atoms.", "The remaining notes are on the crystal's structure and ground state.", "The gap in r²SCAN+rVV10 is typically 20 to 30% too narrow, by our tests."], "values": {"mean_charges_e": {"Ba": 1.73, "H": 0.53, "C": -0.35, "P": 3.68, "O": -1.43}, "charges_of_unlike_sites_e": {"H1": 0.62, "H2": 0.62, "H3": 0.66, "H4": 0.09, "H5": 0.08, "H6": 0.67, "H7": 0.63, "H8": 0.66, "H9": 0.62, "H10": 0.6, "H11": 0.63, "H12": 0.62, "H13": 0.09, "H14": 0.61, "H15": 0.68, "C1": -0.67, "C2": -0.02, "C3": -0.03, "C4": -0.67, "C5": -0.68, "C6": -0.03, "O1": -1.25, "O2": -1.55, "O3": -1.54, "O4": -1.46, "O5": -1.47, "O6": -1.25, "O7": -1.26, "O8": -1.46, "O9": -1.53, "O10": -1.54, "O11": -1.47, "O12": -1.54, "O13": -1.26}, "mean_basin_volumes_Å3": {"Ba": 24.5, "H": 2.6, "C": 10.9, "P": 3.5, "O": 18.2}}, "structure": {"cell": {"a": 7.172, "b": 11.08, "c": 11.073, "alpha": 65.74, "beta": 74.04, "gamma": 73.32}, "sites": [["Ba", "2i", 0.147, 0.3574, 0.2654], ["H", "2i", 0.113, 0.8365, 0.463], ["H", "2i", 0.0923, 0.0685, 0.5227], ["H", "2i", 0.1261, 0.6642, 0.2165], ["H", "2i", 0.1543, 0.0226, 0.2162], ["H", "2i", 0.1674, 0.1928, 0.7897], ["H", "2i", 0.1855, 0.8527, 0.7334], ["H", "2i", 0.2108, 0.4513, 0.5163], ["H", "2i", 0.3078, 0.3529, 0.9181], ["H", "2i", 0.3013, 0.6228, 0.5379], ["H", "2i", 0.2506, 0.2975, 0.5422], ["H", "2i", 0.337, 0.4876, 0.662], ["H", "2i", 0.3507, 0.6284, 0.8425], ["H", "2i", 0.4461, 0.7813, 0.9723], ["H", "2i", 0.4862, 0.5028, 0.8141], ["H", "2i", 0.4853, 0.8434, 0.3911], ["C", "2i", 0.1465, 0.1216, 0.0042], ["C", "2i", 0.1962, 0.0116, 0.1188], ["C", "2i", 0.2047, 0.1074, 0.8789], ["C", "2i", 0.3019, 0.888, 0.1083], ["C", "2i", 0.3142, 0.9855, 0.8671], ["C", "2i", 0.3615, 0.8761, 0.9821], ["P", "2i", 0.0262, 0.2854, 0.012], ["P", "2i", 0.346, 0.7388, 0.2546], ["P", "2i", 0.4064, 0.9686, 0.7059], ["O", "2i", 0.0075, 0.1491, 0.4731], ["O", "2i", 0.0781, 0.6327, 0.1062], ["O", "2i", 0.0933, 0.7273, 0.8488], ["O", "2i", 0.1577, 0.6752, 0.2944], ["O", "2i", 0.2021, 0.3538, 0.9991], ["O", "2i", 0.2301, 0.3863, 0.4734], ["O", "2i", 0.2371, 0.5518, 0.609], ["O", "2i", 0.2405, 0.9335, 0.6656], ["O", "2i", 0.3462, 0.774, 0.3731], ["O", "2i", 0.4019, 0.1283, 0.2895], ["O", "2i", 0.4129, 0.1142, 0.5996], ["O", "2i", 0.4687, 0.3552, 0.785], ["O", "2i", 0.4884, 0.583, 0.8288]], "relaxed_in": "r²SCAN+rVV10", "starting_structure": "a measured one from the Crystallography Open Database"}, "ground_state": {"method": "r²SCAN+rVV10", "program": "our DFT code", "energy_above_hull_meV_per_atom": 96, "magnetic_order": "none"}, "run_times": {"this_property": ["Our DFT code, r²SCAN+rVV10 single point with Bader charges (76 atoms, 60 k-points): 62 s on 16 vCPUs (AMD EPYC)."]}}